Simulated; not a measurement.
{"formula": "Fe2O(PO4)", "space_group": "Pnma", "property": "refractive index and optical absorption", "method": {"name": "r²SCAN+U by independent particles, moved to HSE06's gap, without excitons, local fields, phonons or spin–orbit coupling", "program": "dft", "known_error": "We have no test on magnets, and in our tests on 54 other crystals with direct gaps over 1.2 eV, it missed the refractive index measured below the gap by 3% on average."}, "notes": ["In a magnet one shift for all transitions is crude, and those within an ion's own shell, which colour many such crystals, are missing.", "The onsets share the error of HSE06's gap. In our tests on 44 magnetic insulators of 3d metals, HSE06 missed the measured gap, mostly an edge of absorption, by 0.7 eV on average, and was usually too wide.", "The remaining notes are on the crystal's structure and ground state.", "In our tests on oxides, the gap in r²SCAN with a U missed measured ones by 0.5 eV on average, and was about as often too wide as too narrow.", "r²SCAN+U can choose the wrong magnetic order, or give one to a crystal that really has none."], "structure": {"cell": {"a": 7.473, "b": 6.427, "c": 7.461}, "sites": [["Fe", "4a", 0, 0, 0], ["Fe", "4c", 0.1612, 0.25, 0.2883], ["P", "4c", 0.3782, 0.25, 0.8726], ["O", "4c", 0.0509, 0.25, 0.5211], ["O", "4c", 0.213, 0.25, 0.9983], ["O", "4c", 0.4019, 0.25, 0.3629], ["O", "8d", 0.1328, 0.5583, 0.249]], "relaxed_in": "r²SCAN+U (U = 2.5 eV on Fe)", "starting_structure": "a calculated one from the Open Quantum Materials Database"}, "values": {"refractive_index_at_long_wavelengths": 1.96, "electronic_permittivity": 3.86, "refractive_index_at_589_nm": 2.19, "refractive_index_at_589_nm_by_polarisation": {"along a": 2.41, "along b": 2.19, "along c": 1.97}, "birefringence_at_long_wavelengths": 0.123, "birefringence_at_589_nm": 0.443, "abbe_number": null, "onset_of_direct_absorption_at_1_per_μm_eV": 2.01, "onset_above_band_gap_eV": 0.04, "onset_of_direct_absorption_at_10_per_μm_eV": 2.98, "direct_absorption_at_589_nm_per_μm": 5.6, "efficiency_of_an_ideal_solar_cell_0.5_μm_thick_by_direct_absorption_percent": 16.8}, "ground_state": {"method": "r²SCAN+U", "program": "dft", "energy_above_hull_meV_per_atom": 1, "magnetic_order": "antiferromagnetic"}, "notes_on_the_results": {"notes": ["Every transition is moved up by 0.57 eV, which makes the least direct gap 1.99 eV, as in HSE06. The band gap in HSE06 is 1.97 eV, and without phonons nothing is absorbed between the two.", "The transition across r²SCAN+U's least direct gap, at Γ, is forbidden or nearly so: its Kane energy 2|p|²/m is under 0.01 eV. No transition at that point up to 3.0 eV higher has a mean Kane energy of 1 eV.", "The polarisations' onsets lie close together: their spread, from where one reaches 1 per μm to where all do, is 0.06 eV.", "Up to 9 eV, the mean ε₂, smoothed by 0.1 eV, has 5 peaks, of which the lowest in energy and the most prominent are 1.1 at 2.2 eV, 2.2 at 3.2 eV, 2.2 at 4.9 eV and 2.2 at 6.0 eV.", "Light of 589 nm lies above the direct gap, so the index there is the real part of a complex one, which we haven't tested and which can change fast with the wavelength. The mean index doesn't rise from 656 nm to 486, where it is 2.13 and 2.03, so it has no Abbe number.", "Sunlight (AM1.5G) offers 15.3 mA/cm² above the band gap of 1.97 eV, of which a film 500 nm thick on a mirror, with no reflection at its front, absorbs 11.0. With only the radiative loss of a perfect absorber with that gap, a film's efficiency would be 16.8%."]}, "run_times": {"this_property": ["HSE06 single point with band energies (32 atoms, 36 k-points, bands at 8 k-points, spin-polarised): 2.7 min on 16 vCPUs (AMD EPYC).", "r²SCAN+U single point with independent-particle optics (32 atoms, 120 k-points, 60-point k-mesh for the optics, 258 bands, k·p interpolation between the k-points, spin-polarised): 1.9 min on 16 vCPUs (AMD EPYC).", "r²SCAN+U single point with independent-particle optics (32 atoms, 120 k-points, 1 k-point for the optics, 80 empty bands, spin-polarised): 2.0 min on 16 vCPUs (AMD EPYC).", "Together these used 1.8 vCPU-hours."]}}